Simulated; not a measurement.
{"formula": "Pu2P3N7", "space_group": "P2_12_12", "property": "effective masses", "method": {"name": "r²SCAN without spin–orbit coupling or phonons, as the bare bands' conductivity masses, averaged over each edge's carriers at 300 K", "program": "The DFT code and BoltzTraP2 26.3.1"}, "notes": ["A carrier's mass is the harmonic mean over directions.", "The distance to the next band is the least at one k-point, among the states within 0.1 eV of the edge.", "A density-of-states mass is that of one band with both spins which would hold as many carriers.", "The moments are held in their order, which a real crystal may have lost at 300 K. Another order, even of nearly the same energy, can halve or double a heavy mass.", "In reality an actinide's 5f bands are much changed by spin–orbit coupling and by correlation, which are left out, so the figures for any edge that is made of them are only a rough guide.", "Coordinates of k are in the reciprocal axes of the conventional cell.", "The remaining notes are on the crystal's structure and ground state.", "A partly filled 5f shell has several states in r²SCAN, and a calculation can end in one that is up to 0.1 eV per atom above the lowest, with another gap and another ranking of the magnetic orders. An order of the 5f electrons can distort a crystal far more here than it really does: in our tests it strained a cubic one by 3.5%.", "r²SCAN puts the filled 5f levels of plutonium too high and the empty ones too low, so the real gap may be much wider than r²SCAN's.", "With spin–orbit coupling a gap in r²SCAN is usually too narrow, so it needn't be nearer the real one than the gap without.", "r²SCAN can choose the wrong magnetic order, or give one to a crystal that really has none."], "caution": "Some of these results are doubtful; see the notes after them.", "values": {"electron_mass_mₑ": 11, "electron_masses_by_direction_mₑ": {"along b": 6.6, "along c": 11, "along a": 42}, "electron_density_of_states_mass_mₑ": 8.7, "effective_density_of_conduction_states_at_300_K_per_cm3": 6.5e+20, "conduction_bottom_at": "zone-boundary point k = (0, 0.5, 0)", "distance_to_the_next_conduction_band_of_its_spin_eV": 0.0, "distance_to_the_conduction_bottom_of_the_other_spin_eV": 1.2, "hole_mass_mₑ": 16, "hole_masses_by_direction_mₑ": {"along a": 13, "along c": 16, "along b": 23}, "hole_density_of_states_mass_mₑ": 9.2, "effective_density_of_valence_states_at_300_K_per_cm3": 7e+20, "valence_top_at": "near k = (0, 0.2, 0)", "distance_to_the_next_valence_band_of_its_spin_eV": 0.0, "distance_to_the_valence_top_of_the_other_spin_eV": 2.17}, "structure": {"cell": {"a": 7.415, "b": 7.459, "c": 5.206}, "sites": [["Pu", "4c", 0.1765, 0.3504, 0.0066], ["P", "2a", 0, 0, 0.4943], ["P", "4c", 0.141, 0.6417, 0.5295], ["N", "2b", 0, 0.5, 0.6611], ["N", "4c", 0.0815, 0.8356, 0.6733], ["N", "4c", 0.1438, 0.6417, 0.2266], ["N", "4c", 0.166, 0.082, 0.3165]], "relaxed_in": "r²SCAN", "starting_structure": "a guess, made by putting other elements into another crystal's structure, and relaxing or resizing it with learned potentials"}, "ground_state": {"method": "r²SCAN", "program": "dft", "energy_above_hull_meV_per_atom": 0, "magnetic_order": "ferromagnetic", "kind_of_order_is_decided_in_this_method": false}, "notes_on_the_results": {"notes": ["Two bands of one spin meet at the conduction bottom, to within 5 meV.", "HSE06 puts the conduction bottom at Γ, so the electrons' masses may differ from these.", "HSE06 puts the valence top at zone-boundary point k = (0.5, 0.5, 0.5), so the holes' masses may differ from these.", "The gap of these bands, 0.69 eV, is well under HSE06's, 2.70, so their edges may be other states than the real ones, or have other shapes.", "The remaining notes are on the crystal's structure and ground state.", "The crystal's relaxation began in space group P-42_1m with 24 atoms in the primitive cell, and didn't keep that symmetry.", "The ground state's moments on plutonium are the spins alone, without the orbital moments that spin–orbit coupling brings. The real moments on plutonium, and their order, may be quite different, or they may vanish.", "The magnetic order is undecided, since an order that lay near or below parallel spins in rougher runs has no final run on this structure."], "on_the_method": {"known_error": "We have no test on magnets or on bands as narrow as its electrons' and holes', whose masses depend strongly on the functional, and whose real carriers often hop as small polarons."}}, "run_times": {"this_property": ["r²SCAN single point with band energies, 5 runs (24 atoms, 128 k-points, spin-polarised): from 56 s (bands at 1 k-point) to 4.0 min (bands at 320 k-points) on 16 vCPUs (AMD EPYC), summing to 12 min.", "BoltzTraP2, band interpolation and Boltzmann transport (24 atoms, 18 bands, 192 irreducible k-points): 8 s on 4 vCPUs (Intel Xeon).", "Together these used 3.3 vCPU-hours."]}}